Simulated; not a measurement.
{"formula": "YCuS2", "space_group": "P3m1", "property": "effective masses", "method": {"name": "r²SCAN without spin–orbit coupling or phonons, as the bare bands' conductivity masses, averaged over each edge's carriers at 300 K", "program": "The DFT code and BoltzTraP2 26.3.1", "known_error": "In our tests against HSE06 with spin–orbit coupling, r²SCAN's mean masses were 8% off for the electrons of 12 semiconductors and 13% off for the holes of nine, which were mostly too light."}, "notes": ["A carrier's mass is the harmonic mean over directions.", "The distance to the next band is the least at one k-point, among the states within 0.1 eV of the edge.", "Spin–orbit coupling splits a degenerate valence top, and can make the holes' density-of-states mass lighter.", "The remaining notes are on the crystal's structure and ground state.", "r²SCAN puts Cu's and Ag's filled d levels too high, so such a compound's gap is typically 0.6 to 1.1 eV too narrow, and can close."], "caution": "The crystal's structure or ground state is in some doubt; see the notes after the results.", "structure": {"cell": {"a": 3.911, "c": 6.115}, "sites": [["Y", "1a", 0, 0, 0], ["Cu", "1b", "1/3", "2/3", 0.3918], ["S", "1b", "1/3", "2/3", 0.7656], ["S", "1c", "2/3", "1/3", 0.273]], "relaxed_in": "r²SCAN", "starting_structure": "a calculated one from the Alexandria database"}, "values": {"electron_mass_mₑ": 0.84, "electron_masses_by_direction_mₑ": {"in the ab plane": 0.65, "along c": 2.0}, "electron_density_of_states_mass_mₑ": 2.2, "effective_density_of_conduction_states_at_300_K_per_cm3": 8.2e+19, "conduction_bottom_at": "L", "distance_to_the_next_conduction_band_eV": 2.15, "hole_mass_mₑ": 0.76, "hole_masses_by_direction_mₑ": {"in the ab plane": 0.64, "along c": 1.2}, "hole_density_of_states_mass_mₑ": 1.3, "effective_density_of_valence_states_at_300_K_per_cm3": 3.7e+19, "valence_top_at": "Γ", "distance_to_the_next_valence_band_eV": 0.0}, "ground_state": {"method": "r²SCAN", "program": "dft", "energy_above_hull_meV_per_atom": 5, "magnetic_order": "none"}, "notes_on_the_results": {"notes": ["Two bands meet at the valence top, to within 5 meV.", "The remaining notes are on the crystal's structure and ground state.", "The crystal lies 5 meV per atom above another structure of this formula, one from the Materials Project in space group Pnma."]}, "run_times": {"this_property": ["r²SCAN single point with band energies, 5 runs (4 atoms, 144 k-points): from 6 s (bands at 82 k-points) to 10 s (bands at 320 k-points) on 4 vCPUs (AMD EPYC), summing to 44 s.", "BoltzTraP2, band interpolation and Boltzmann transport (4 atoms, 4 bands, 573 irreducible k-points): 14 s on 4 vCPUs (AMD EPYC).", "Together these used 3.9 vCPU-minutes."]}}